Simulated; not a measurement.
{"formula": "Ti2IrIn", "space_group": "P4/mmm", "property": "orbital make-up of the electronic states", "method": {"name": "r²SCAN, with Löwdin's projections of the states", "program": "our DFT code", "known_error": "In our tests on 61 crystals, our DFT code and VASP agreed within 0.05 eV on a centre and 1 point on a share nine times in ten, but another choice of orbitals often changes a share by 10 to 60% of itself, and typically moves a centre by 0.1 eV, or by 0.3 for an early metal's d and 0.7 for a metal's p."}, "notes": ["Our DFT code projects the states on free atoms' orbitals, made orthogonal by Löwdin's method, and our own script averages over energy, so counts and shares are approximate.", "A shell's centre is the mean energy of the middle 80% of its filled states, over all its element's atoms, and its marks are the means around their 10% and 90% points. Its count includes its share of the bonds, so a formally empty shell has one too.", "Energies are from the Fermi level, and states are counted down to −12 eV, or −17 for Ti 3d, In 5s and In 5p. A shell may have gaps between its marks, so its centre is a mean and needn't be a level. Weight in a distant band can pull a mark far out, and the centre too.", "Densities of states are of both spins, and are converged to about 5%, except beside narrow peaks and in dips. Those at the Fermi level are averaged over about 0.1 eV, so beside a steep edge they take in its tail.", "The rest of the states lies in shells that aren't named, such as most elements' outer s, or in no orbital, as between the atoms. Most metals' empty p shells aren't projected on, so their neighbours' counts and shares take in part of that weight.", "These states are calculated without spin–orbit coupling, which would split In 5p and Ir 5d.", "The remaining notes are on the crystal's structure and ground state.", "r²SCAN can give a metal moments that are too large, or that the real one lacks, and can choose the wrong order."], "values": {"filled_shells": {"Ti 3d": {"electrons_per_atom": 2.9, "centre_eV": -1.92, "lower_mark_eV": -4.7, "upper_mark_eV": -0.2}, "Ir 5d": {"electrons_per_atom": 7.9, "centre_eV": -3.5, "lower_mark_eV": -5.0, "upper_mark_eV": -1.7}, "In 5s": {"electrons_per_atom": 1.1, "centre_eV": -6.26, "lower_mark_eV": -9.2, "upper_mark_eV": -2.6}, "In 5p": {"electrons_per_atom": 2.5, "centre_eV": -3.15, "lower_mark_eV": -7.3, "upper_mark_eV": -0.9}}, "states_at_the_fermi_level_per_eV_per_atom": 0.83, "mean_states_per_eV_per_atom_in_ranges_from_the_fermi_level": {"−1.5 to 0 eV": 0.73, "−0.3 to 0 eV": 0.72, "0 to 0.3 eV": 0.53, "0 to 1.5 eV": 0.87}, "shares_at_the_fermi_level_percent": {"Ti 3d": 76, "Ir 5d": 6, "In 5p": 5, "In 5s": 1, "the rest": 12}, "states_at_the_fermi_level_per_eV_per_atom_of_its_element": {"Ti 3d": 1.26, "Ir 5d": 0.19, "In 5s": 0.027, "In 5p": 0.17}}, "structure": {"cell": {"a": 2.916, "c": 8.041}, "sites": [["Ti", "2g", 0, 0, 0.2143], ["Ir", "1c", 0.5, 0.5, 0], ["In", "1d", 0.5, 0.5, 0.5]], "relaxed_in": "r²SCAN", "starting_structure": "a calculated one from the Alexandria database"}, "ground_state": {"method": "r²SCAN", "program": "our DFT code", "energy_above_hull_meV_per_atom": 25, "magnetic_order": "antiferromagnetic"}, "notes_on_the_results": {"notes": ["Within 1.5 eV of the Fermi level the density of states, per eV and atom and averaged over about 0.1 eV, is highest (1.90) at the upper end of that range. Within 1.5 eV of the Fermi level it is lowest (0.36) at +0.35 eV."]}, "run_times": {"this_property": ["Our DFT code, r²SCAN single point with density of states (4 atoms, 720 k-points, 3,872-point k-mesh for the density of states, spin-polarised): 93 s on 4 vCPUs (AMD EPYC)."]}}